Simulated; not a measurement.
{"formula": "LaTaN2", "space_group": "R-3m", "property": "relaxed structure and formation energy", "method": {"name": "r²SCAN", "program": "dft", "known_error": "On compounds other than oxides and halides in our tests, it missed measured formation enthalpies by 0.06 eV per atom and volumes by 1.6% on average. Its competing phases and elements may have used any of our builds. Put on one zero, their energies agreed within 0.13 meV per atom in nine of ten, but about one magnetic run in fifty ended in another state."}, "notes": ["A learned potential took the relaxation's first steps, and DFT finished it. No distortion of lower symmetry was looked for, except any that an order of spins or orbitals brings, so the crystal may be unstable against one.", "The values with spin–orbit coupling rest on a further run, with no atom moved. All the others leave it out.", "The hull is built from a list of measured and predicted phases of these elements, in the same method. Most of those were relaxed by a learned potential and then loosely by DFT, which in a few left the potential's cell as it was.", "In our tests the cohesive energies of 22 transition metals missed by 0.4 eV per atom on average, and a compound carries its elements' errors in proportion.", "The states at the Fermi level are averaged over about 0.1 eV.", "The formation energy is relative to double hcp La, bcc Ta and N₂ molecules."], "structure": {"cell": {"a": 3.255, "c": 17.569}, "sites": [["La", "3a", 0, 0, 0], ["Ta", "3b", 0, 0, 0.5], ["N", "6c", 0, 0, 0.2296]], "relaxed_in": "r²SCAN", "before_relaxation": {"source": "a calculated one from the Alexandria database", "space_group": "R-3m", "cell": {"a": 3.28, "c": 17.444}, "sites": [["La", "3a", 0, 0, 0], ["Ta", "3b", 0, 0, 0.5], ["N", "6c", 0, 0, 0.231]]}}, "values": {"formation_energy_eV_per_atom": -1.396, "energy_above_hull_meV_per_atom": 119, "cohesive_energy_eV_per_atom": 6.76, "band_gap_eV": 0.0, "states_at_fermi_level_per_eV_per_atom": 0.36, "unenhanced_sommerfeld_coefficient_mJ_per_K2_per_mol_of_atoms": 0.85, "density_g_per_cm3": 10.75, "volume_Å3_per_atom": 13.43, "magnetic_order": "none", "formation_energy_with_spin_orbit_eV_per_atom": -1.39, "band_gap_with_spin_orbit_eV": 0.0, "states_at_fermi_level_with_spin_orbit_per_eV_per_atom": 0.36, "dimensions_of_bonding": 3, "is_polar": false, "nearest_neighbours_Å": {"Ta–N": 2.18, "La–N": 2.62}, "neighbours": {"La": "6 N at 2.62 Å, 6 La at 3.25 Å and 6 Ta at 3.48 Å [LaN₆ octahedron, angles 77 to 103°]", "Ta": "6 N at 2.18 Å, 6 Ta at 3.25 Å and 6 La at 3.48 Å [TaN₆ octahedron, angles 83 to 97°]", "N": "3 Ta at 2.18 Å and 3 La at 2.62 Å"}, "lowest_mixture_of_other_formulas": [{"formula": "La3Ta2N6", "space_group": "I4/mmm", "share_of_atoms": 0.733, "formation_energy_eV_per_atom": -1.643, "structure_is_from": "the Materials Project"}, {"formula": "Ta2N", "space_group": "P-31m", "share_of_atoms": 0.175, "formation_energy_eV_per_atom": -1.035, "structure_is_from": "the Materials Project"}, {"formula": "La6N5", "space_group": "C2/m", "share_of_atoms": 0.092, "formation_energy_eV_per_atom": -1.408, "structure_is_from": "Alexandria"}], "energy_above_that_mixture_meV_per_atom": 119}, "notes_on_the_results": {"notes": ["Through its 6 N, La shares edges with 6 La and 6 Ta, and corners with 6 Ta. Through its 6 N, Ta shares edges with 6 La and 6 Ta, and corners with 6 La.", "Another structure of this formula, one from Alexandria in space group Pnma, lies 65 meV per atom below the crystal. That structure has a formation energy of −1.461 eV per atom and 14.0 Å³ per atom, and is listed with 16 atoms in its primitive cell. On its own mesh of k-points, that structure's gap is zero in r²SCAN.", "No lower state came from starting with parallel or opposed spins."]}, "run_times": {"relaxation_and_ground_state": ["The learned potential PET-MAD, first guess at the structure, which DFT may not use (4 atoms): 12 s on 4 vCPUs (AMD EPYC).", "r²SCAN single point, 7 runs: from 4 s (4 atoms, 578 k-points, light settings) to 10 s (8 atoms, 289 k-points, spin-polarised, light settings) on 4 vCPUs (Intel Xeon), summing to 49 s.", "r²SCAN single point, 2 runs (8 atoms, 392 k-points, spin-polarised, light settings): 6 to 7 s each on 16 vCPUs (Intel Xeon).", "r²SCAN relaxation (4 atoms, 864 k-points, 6 steps): 13 s on 4 vCPUs (Intel Xeon).", "r²SCAN relaxation (4 atoms, 4,000 k-points, 5 steps): 24 s on 16 vCPUs (Intel Xeon).", "r²SCAN single point with band energies (4 atoms, 864 k-points, bands at 396 k-points): 11 s on 4 vCPUs (Intel Xeon).", "r²SCAN single point with density of states (4 atoms, 2,916 k-points): 19 s on 4 vCPUs (Intel Xeon).", "r²SCAN+SOC single point with density of states (4 atoms, 2,916 k-points): 20 s on 16 vCPUs (Intel Xeon).", "Together these used 22 vCPU-minutes."]}}